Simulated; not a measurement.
{"formula": "Ba6PdP2", "space_group": "C2/m", "property": "one free layer's structure and bands, and the energy to peel it off the crystal", "method": {"name": "r²SCAN+rVV10", "program": "dft", "known_error": "Layers with moments or a Hubbard U are all but untested against measurement, and in our tests of r²SCAN+rVV10 on others its exfoliation energies lay within the wide scatter of measurements for three crystals and 35% under the one measurement for a fourth, and of gapless layers only graphene has been compared, whose work function it put 0.3 eV too low."}, "notes": ["The layer's values leave out spin–orbit coupling.", "The free layer keeps the order of spins that it has within the crystal, and no other was tried.", "r²SCAN can give a metal moments that the real one lacks, so the layer's may be false, and so may the bands that it has with them.", "The layer was relaxed with about 14 Å of vacuum between its images, keeping its symmetry, and wasn't tested for distortions or unstable vibrations. Its cell is converged to about 0.3% by its stress, with any steps made between relaxations in fixed cells.", "The space group and the ground state are the bulk crystal's, as are the sizes of the errors in the later notes, though their warnings about the method hold for the layer too."], "caution": "Some of these results are doubtful; see the notes after them.", "structure": {"free_layer": {"layer_group_in_its_standard_setting": "c2/m11", "cell": {"a": 4.63, "b": 12.35, "gamma": 100.8}, "columns": ["element", "x", "y", "height_Å"], "atoms": [["Ba", 0.2256, 0.4513, -1.765], ["Ba", 0.5579, 0.1158, -1.703], ["Ba", 0.8886, 0.7771, -1.547], ["Ba", 0.1114, 0.2229, 1.547], ["Ba", 0.4421, 0.8842, 1.703], ["Ba", 0.7743, 0.5487, 1.765], ["Pd", 0.0, 0.0, 0.0], ["P", 0.6699, 0.3399, -0.109], ["P", 0.3301, 0.6601, 0.109]], "relaxed_in": "r²SCAN+rVV10"}, "bulk_crystal": {"cell": {"a": 20.473, "b": 4.622, "c": 9.307, "beta": 103.75}, "sites": [["Ba", "4i", 0.1587, 0, 0.0971], ["Ba", "4i", 0.1731, 0, 0.5708], ["Ba", "4i", 0.4904, 0, 0.758], ["Pd", "2a", 0, 0, 0], ["P", "4i", 0.3328, 0, 0.667]], "relaxed_in": "r²SCAN+rVV10", "starting_structure": "a calculated one from the Alexandria database"}}, "values": {"exfoliation_energy_meV_per_Å2": 35.8, "exfoliation_energy_meV_per_atom": 222, "layer_band_gap_eV": 0.0, "layer_states_at_fermi_level_per_eV_per_atom": 0.86, "layer_work_function_eV": 2.77, "layer_magnetic_order": "ferromagnetic", "layer_net_moment_μB_per_formula_unit": 1.68, "layer_thickness_between_outermost_nuclei_Å": 3.53, "layer_strain_when_freed_percent": {"least": 0.2, "greatest": 0.4}, "layer_spacing_in_the_crystal_Å": 7.66, "shortest_contact_between_layers_Å": 4.91}, "ground_state": {"method": "r²SCAN+rVV10", "program": "dft", "energy_above_hull_meV_per_atom": 44, "magnetic_order": "ferromagnetic", "kind_of_order_is_decided_in_this_method": false}, "notes_on_the_results": {"notes": ["Those differ slightly, which adds to the error of any difference between the runs, and can by itself fail a check.", "The shortest contact between the crystal's layers is Ba–Ba, which may be partly a chemical bond, unlike those in the van der Waals crystals of our tests.", "The remaining notes are on the crystal's structure and ground state.", "The magnetic order is undecided, since a rougher run with opposed spins, which are slight within the atomic spheres, ended near or below parallel spins and wasn't followed up. DFT often gives a metal weak moments that the real one lacks, so this one's may not be real."]}, "run_times": {"this_property": ["r²SCAN+rVV10 single point, 14 runs (9 atoms, 540 k-points, spin-polarised): 1.7 to 3.2 min each on 16 vCPUs (AMD EPYC), summing to 31 min.", "r²SCAN+rVV10 single point, 2 runs (9 atoms, 60 k-points, spin-polarised, cell with vacuum): 1.9 to 3.3 min each on 16 vCPUs (AMD EPYC).", "r²SCAN+rVV10 relaxation in a fixed cell, 5 runs (9 atoms, 60 k-points, spin-polarised, cell with vacuum): from 3.6 min (3 steps) to 12 min (7 steps) on 16 vCPUs (AMD EPYC), summing to 31 min.", "r²SCAN+rVV10 single point with band energies (9 atoms, 60 k-points, bands at 88 k-points, spin-polarised, cell with vacuum): 2.7 min on 16 vCPUs (AMD EPYC).", "Together these used 19 vCPU-hours."]}}